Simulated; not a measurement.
{"formula": "Ag3GaAl2", "space_group": "P2_1/m", "property": "relaxed structure and formation energy", "method": {"name": "r²SCAN", "program": "dft", "known_error": "On alloys and other crystals with few anions or none in our tests, it missed measured formation enthalpies by 0.05 eV per atom and volumes by 1.5% on average. Its competing phases and elements may have used any of our builds. Put on one zero, their energies agreed within 0.13 meV per atom in nine of ten, but about one magnetic run in fifty ended in another state."}, "notes": ["A learned potential took the relaxation's first steps, and DFT finished it. No distortion of lower symmetry was looked for, except any that an order of spins or orbitals brings, so the crystal may be unstable against one.", "The hull is built from a list of measured and predicted phases of these elements, in the same method. Most of those were relaxed by a learned potential and then loosely by DFT, which in a few left the potential's cell as it was.", "In our tests the cohesive energies of 22 transition metals missed by 0.4 eV per atom on average, and a compound carries its elements' errors in proportion.", "The states at the Fermi level are averaged over about 0.1 eV.", "A label such as Ag1 counts that element's sites, in the structure's order.", "The formation energy is relative to fcc Ag, α-Ga and fcc Al."], "values": {"formation_energy_eV_per_atom": 0.019, "energy_above_hull_meV_per_atom": 62, "cohesive_energy_eV_per_atom": 3.09, "band_gap_eV": 0.0, "states_at_fermi_level_per_eV_per_atom": 0.25, "unenhanced_sommerfeld_coefficient_mJ_per_K2_per_mol_of_atoms": 0.59, "density_g_per_cm3": 7.45, "volume_Å3_per_atom": 16.63, "magnetic_order": "none", "dimensions_of_bonding": 3, "is_polar": false, "nearest_neighbours_Å": {"Ag–Al": 2.74, "Ag–Ga": 2.75}, "neighbours": {"Ag1": "3 Al (1 at 2.74, 1 at 2.78 and 1 at 2.79 Å), 3 Ga (1 at 2.82 and 2 at 2.89 Å) and 6 Ag at 2.84 to 2.98 Å [anticuboctahedron]", "Ag2": "2 Ga at 2.75 and 2.77 Å, 6 Al at 2.78 to 2.96 Å and 4 Ag (1 at 2.82, 1 at 2.88 and 2 at 2.92 Å) [anticuboctahedron]", "Ag3": "5 Al at 2.75 to 2.92 Å, 4 Ag (1 at 2.82, 1 at 2.84 and 2 at 2.89 Å) and 3 Ga (1 at 2.86 and 2 at 2.96 Å) [anticuboctahedron]", "Ga": "8 Ag at 2.75 to 2.96 Å and 4 Al (1 at 2.82, 1 at 2.86 and 2 at 2.93 Å) [anticuboctahedron]", "Al1": "6 Ag at 2.74 to 2.88 Å, 3 Al (1 at 2.84 and 2 at 2.95 Å) and 3 Ga (1 at 2.86 and 2 at 2.93 Å) [anticuboctahedron]", "Al2": "8 Ag at 2.75 to 2.96 Å, 1 Ga at 2.82 Å and 3 Al (1 at 2.84 and 2 at 2.91 Å) [anticuboctahedron]"}, "lowest_mixture_of_other_formulas": [{"formula": "AgAl", "space_group": "Pmmn", "share_of_atoms": 0.5, "formation_energy_eV_per_atom": -0.043, "structure_is_from": "Alexandria"}, {"formula": "Ag3Al", "space_group": "R3", "share_of_atoms": 0.333, "formation_energy_eV_per_atom": -0.064, "structure_is_from": "the Materials Project"}, {"formula": "Ga", "share_of_atoms": 0.167}], "energy_above_that_mixture_meV_per_atom": 62}, "structure": {"cell": {"a": 5.521, "b": 4.865, "c": 7.554, "beta": 100.47}, "sites": [["Ag", "2e", 0.0244, 0.25, 0.1162], ["Ag", "2e", 0.2078, 0.25, 0.7826], ["Ag", "2e", 0.3643, 0.25, 0.4469], ["Ga", "2e", 0.7051, 0.25, 0.7801], ["Al", "2e", 0.5263, 0.25, 0.1124], ["Al", "2e", 0.8627, 0.25, 0.4453]], "relaxed_in": "r²SCAN", "before_relaxation": {"source": "a calculated one from the Alexandria database", "space_group": "P2_1/m", "cell": {"a": 5.582, "b": 4.86, "c": 7.742, "beta": 100.73}, "sites": [["Ag", "2e", 0.0241, 0.25, 0.118], ["Ag", "2e", 0.2129, 0.25, 0.7873], ["Ag", "2e", 0.36, 0.25, 0.4499], ["Ga", "2e", 0.707, 0.25, 0.7784], ["Al", "2e", 0.5234, 0.25, 0.1156], ["Al", "2e", 0.8613, 0.25, 0.4437]]}}, "notes_on_the_results": {"notes": ["Another structure of this formula, one from Alexandria in space group Pmmn, lies 36 meV per atom below the crystal. That structure has a formation energy of −0.017 eV per atom and 16.5 Å³ per atom, and is listed with 12 atoms in its primitive cell. On its own mesh of k-points, that structure's gap is zero in r²SCAN.", "No lower state came from starting with parallel spins.", "Its electrons could fill whole bands, but these overlap the next by at least 1.42 eV."]}, "run_times": {"relaxation_and_ground_state": ["The learned potential PET-MAD, first guess at the structure, which DFT may not use (12 atoms): 12 s on 4 vCPUs (Intel Xeon).", "r²SCAN single point, 2 runs (12 atoms): 16 s (168 k-points, light settings) and 20 s (48 k-points, spin-polarised) on 4 vCPUs (Intel Xeon).", "r²SCAN single point, 3 runs (12 atoms): from 12 s to 18 s (both of those: 168 k-points, spin-polarised, light settings) on 16 vCPUs (Intel Xeon), summing to 45 s.", "r²SCAN relaxation, 3 runs (12 atoms): from 10 s (200 k-points, 2 steps) to 38 s (200 k-points, 13 steps) on 16 vCPUs (Intel Xeon), summing to 82 s.", "r²SCAN single point with band energies (12 atoms, 224 k-points, bands at 326 k-points): 26 s on 16 vCPUs (Intel Xeon).", "Together these used 44 vCPU-minutes."]}}